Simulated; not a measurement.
{"formula": "GdCu4In", "space_group": "F-43m", "property": "magnetic moments under pressure", "method": {"name": "r²SCAN, from cells of slightly less and more volume with the shape and atoms relaxed, at 0 K", "program": "dft", "known_error": "In our tests of r²SCAN on three strongly magnetic metals, the net moment's fall with pressure was within 12% of the measured one in two of them, but three times too small in YFe₂, and in 29 crystals whose d ln m/d ln V was 1 or more, another meta-GGA found no magnetic order in half, and typically differed by a factor of two in the rest."}, "notes": ["The remaining notes are on the crystal's structure and ground state.", "r²SCAN can choose the wrong magnetic order in a metal."], "values": {"log_moment_slope_with_log_volume": 0.03, "hydrostatic_bulk_modulus_GPa": 113}, "structure": {"cell": {"a": 7.206}, "sites": [["Gd", "4a", 0, 0, 0], ["Cu", "16e", 0.6244, 0.6244, 0.6244], ["In", "4c", 0.25, 0.25, 0.25]], "relaxed_in": "r²SCAN", "starting_structure": "a calculated one from the Materials Project"}, "ground_state": {"method": "r²SCAN", "program": "dft", "energy_above_hull_meV_per_atom": 0, "magnetic_order": "antiferromagnetic"}, "notes_on_the_results": {"notes": ["With 2% less and more volume (steps of 0.02 in ln V), and the shape and atoms relaxed, in the same magnetic order, the pressure changes by +2.37 and −2.16 GPa, which is a bulk modulus of 113 GPa.", "The integral of the spin density's size, which is 1.22 μB per atom, changes by −0.07% when squeezed and by +0.07% when stretched, so d ln m/d ln V is 0.03."]}, "run_times": {"this_property": ["r²SCAN relaxation in a fixed cell, 5 runs (24 atoms, 245 k-points, spin-polarised): from 44 s (1 step) to 99 s (3 steps) on 16 vCPUs, summing to 6.1 min."]}}